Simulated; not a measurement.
{"formula": "Na4Ga3Ge3O12Br", "space_group": "P-43n", "property": "phonon spectrum", "method": {"name": "harmonic phonons by finite displacements in r²SCAN", "program": "The DFT code for the forces and phonopy 4.13 for the interpolation, with our own scripts for the force constants and sums", "known_error": "In our tests of r²SCAN on insulators without moments, the highest optical frequency at Γ, without any longitudinal shift, was typically 1.3% from the measured one (91 crystals) and the entropy at 298 K 1.2% (62), with nine in ten within about 6 and 4%, but one soft polar mode was 30% too low."}, "notes": ["The force constants are from frozen waves at 4 distinct wavevectors, on a superlattice that is at least 18 Å across.", "The LO–TO splitting is from Born charges and ε∞ found by perturbation theory with r²SCAN.", "The sums over the modes are given whether or not the crystal survives to each temperature, and leave out anharmonicity and thermal expansion.", "An instability between the calculated wavevectors could be missed, as could a weak one to a uniform strain.", "The Debye temperature is that of a Debye spectrum with the same mean frequency, and can lie far from the usual one, which rests on the sound waves.", "The dispersion's lines are in the reciprocal axes of the conventional cell, and run from Γ up to the wave that doubles the primitive cell. A point with * is interpolated, which is least sure for the lowest branches, and can make a real mode imaginary. At ζ = 0 the longitudinal modes have their shift for that direction. Only the lowest and the highest modes are listed, and … stands for the rest.", "The remaining notes are on the crystal's structure and ground state.", "The gap in r²SCAN is typically 20 to 30% too narrow, by our tests."], "values": {"has_imaginary_modes": false, "highest_frequency_cm-1": 882, "optical_frequencies_at_gamma_cm-1": [54, 54, 54, 67, 67, 67, 76, 76, 76, 82, 82, 82, 98, 98, 98, 99, 99, 99, 109, 109, 111, 120, 120, 120, 147, 147, 147, 149, 149, 149, 173, 173, 173, 179, 180, 180, 180, 181, 181, 183, 183, 183, 191, 191, 191, 198, 199, 199, 199, 201, 201, 201, 215, 215, 221, 221, 227, 227, 227, 234, 234, 234, 241, 249, 249, 249, 269, 269, 269, 272, 278, 278, 282, 282, 282, 296, 296, 296, 303, 303, 303, 304, 304, 304, 355, 355, 379, 468, 471, 471, 472, 472, 472, 504, 504, 504, 508, 508, 516, 516, 516, 531, 531, 531, 537, 553, 553, 553, 556, 556, 556, 759, 778, 778, 778, 783, 783, 783, 797, 797, 797, 797, 797, 797, 855, 855, 866, 866, 866, 866, 870, 870, 882, 882, 882], "frequencies_at_zone_boundary_cm-1": {"M": [40, 42, 46, 46, 54, 56, 60, 60, 70, 70, 70, 72, 76, 80, 81, 81, 107, 108, 108, 111, 116, 116, 119, 120, 120, 126, 126, 127, 127, 134, 144, 149, 155, 167, 169, 169, 170, 173, 178, 178, 178, 184, 184, 185, 186, 186, 187, 191, 196, 198, 198, 198, 198, 210, 210, 216, 220, 224, 224, 232, 232, 232, 233, 233, 240, 246, 253, 257, 260, 262, 262, 262, 272, 272, 277, 285, 285, 289, 289, 297, 297, 297, 300, 300, 304, 321, 348, 348, 356, 361, 467, 467, 470, 470, 474, 478, 495, 500, 505, 505, 510, 518, 524, 524, 532, 532, 532, 533, 542, 544, 556, 556, 572, 572, 769, 771, 773, 773, 778, 783, 796, 796, 798, 798, 798, 798, 854, 855, 864, 865, 865, 867, 868, 872, 876, 877, 877, 881], "X": [45, 45, 47, 47, 58, 58, 66, 66, 67, 67, 76, 76, 81, 81, 86, 86, 88, 88, 100, 100, 108, 108, 110, 110, 114, 114, 141, 141, 153, 153, 155, 155, 156, 156, 165, 165, 173, 173, 177, 177, 181, 181, 185, 185, 186, 186, 194, 194, 195, 195, 196, 196, 200, 200, 206, 206, 225, 225, 228, 228, 231, 231, 238, 238, 239, 239, 257, 257, 260, 260, 265, 265, 270, 270, 283, 283, 287, 287, 295, 295, 299, 299, 301, 301, 304, 304, 335, 335, 369, 369, 468, 468, 470, 470, 476, 476, 499, 499, 506, 506, 514, 514, 518, 518, 529, 529, 540, 540, 553, 553, 556, 556, 563, 563, 767, 767, 778, 778, 783, 783, 797, 797, 797, 797, 797, 797, 853, 853, 863, 863, 867, 867, 868, 868, 877, 877, 882, 882], "R": [56, 56, 56, 56, 56, 56, 62, 62, 62, 62, 68, 68, 68, 68, 68, 68, 110, 110, 110, 110, 117, 117, 117, 117, 117, 117, 136, 136, 149, 149, 149, 149, 149, 149, 154, 154, 179, 179, 179, 179, 179, 179, 188, 188, 188, 188, 188, 188, 189, 189, 206, 206, 206, 206, 220, 220, 220, 220, 220, 220, 232, 232, 232, 232, 232, 232, 266, 266, 266, 266, 266, 266, 275, 275, 275, 275, 275, 275, 286, 286, 298, 298, 298, 298, 344, 344, 344, 344, 344, 344, 470, 470, 470, 470, 470, 470, 505, 505, 505, 505, 505, 505, 532, 532, 532, 532, 539, 539, 539, 539, 539, 539, 580, 580, 773, 773, 773, 773, 773, 773, 796, 796, 798, 798, 798, 798, 863, 863, 863, 863, 863, 863, 874, 874, 874, 874, 874, 874]}, "dispersion_cm-1": {"(ζ, 0, 0)": {"ζ = 0": [0, 0, 0, 54, 54, 54, 67, 67, 69, 76, 76, 76, 82, 82, 82, 98, 98, 98, 99, 99, 104, 109, 109, 111, 120, 120, 120, 147, 147, 147, 149, 149, 149, "…", 856, 866, 867, 867, 867, 870, 870, 882, 882, 882], "ζ = 1/4*": [25, 25, 42, 54, 54, 54, 65, 65, 66, 75, 75, 77, 78, 80, 80, 94, 94, 98, 102, 103, 103, 105, "…", 867, 867, 869, 873, 881, 882, 882], "ζ = 1/2": [45, 45, 47, 47, 58, 58, 66, 66, 67, 67, 76, 76, 81, 81, 86, 86, 88, 88, 100, 100, 108, 108, 110, 110, 114, 114, 141, 141, 153, 153, "…", 863, 863, 867, 867, 868, 868, 877, 877, 881, 881]}, "(ζ, ζ, 0)": {"ζ = 0": [0, 0, 0, 54, 54, 54, 67, 67, 69, 76, 76, 76, 82, 82, 82, 98, 98, 98, 99, 99, 104, 109, 109, 111, 120, 120, 120, 147, 147, 147, 149, 149, 149, "…", 856, 866, 867, 867, 867, 870, 870, 882, 882, 882], "ζ = 1/4*": [25, 34, 46, 55, 59, 61, 64, 64, 65, 70, 71, 74, 77, 80, 84, "…", 870, 871, 880, 881, 882], "ζ = 1/2": [40, 42, 46, 46, 54, 56, 60, 60, 70, 70, 70, 72, 77, 80, 81, 81, 107, 108, 108, 111, "…", 868, 872, 876, 877, 877, 881]}, "(ζ, ζ, ζ)": {"ζ = 0": [0, 0, 0, 54, 54, 54, 67, 67, 69, 76, 76, 76, 82, 82, 82, 98, 98, 98, 99, 99, 104, 109, 109, 111, 120, 120, 120, 147, 147, 147, 149, 149, 149, "…", 856, 866, 867, 867, 867, 870, 870, 882, 882, 882], "ζ = 1/4*": [34, 34, 48, 48, 59, 61, 63, 63, 69, 69, 71, 78, 78, 79, 82, 84, 84, 103, 103, 110, 112, 112, 114, "…", 866, 868, 870, 870, 879, 879, 882], "ζ = 1/2": [55, 55, 55, 55, 55, 55, 62, 62, 62, 62, 68, 68, 68, 68, 68, 68, 110, 110, 110, 110, 117, 117, 117, 117, 117, 117, 136, 136, 149, 149, 149, 149, 149, 149, 154, 154, 179, 179, 179, 179, 179, 179, 188, 188, 188, 188, 188, 188, 189, 189, 206, 206, 206, 206, 220, 220, 220, 220, 220, 220, 232, 232, 232, 232, 232, 232, 266, 266, 266, 266, 266, 266, "…", 773, 773, 773, 773, 773, 773, 796, 796, 798, 798, 798, 798, 863, 863, 863, 863, 863, 863, 874, 874, 874, 874, 874, 874]}}, "density_of_states": {"bin_width_cm-1": 50, "percent_of_modes": [2, 10, 10, 15, 11, 12, 3, 2, 0, 5, 9, 3, 0, 0, 0, 9, 0, 9]}, "mean_frequency_cm-1": 355, "mean_frequency_by_element_cm-1": {"Na": 191, "Ga": 255, "Ge": 303, "O": 471, "Br": 78}, "debye_temperature_of_the_mean_frequency_K": 681, "widest_gap_cm-1": 179, "branch_groups": [{"branches": 90, "range_cm-1": [0, 379], "kinetic_energy_percent": {"O": 35, "Na": 26, "Ga": 16, "Ge": 15}}, {"branches": 6, "range_cm-1": [467, 478], "kinetic_energy_percent": {"O": 87, "Ga": 10}}, {"branches": 18, "range_cm-1": [495, 580], "kinetic_energy_percent": {"O": 75, "Ge": 13, "Ga": 12}}, {"branches": 6, "range_cm-1": [759, 783], "kinetic_energy_percent": {"O": 88, "Ge": 10}}, {"branches": 6, "range_cm-1": [796, 798], "kinetic_energy_percent": {"O": 88, "Ge": 10}}, {"branches": 12, "range_cm-1": [853, 882], "kinetic_energy_percent": {"O": 92}}], "zero_point_energy_meV_per_atom": 66.1, "vibrational_free_energy_meV_per_atom": {"50 K": 66, "100 K": 63, "200 K": 52, "298 K": 32, "600 K": -64, "1000 K": -246}, "vibrational_entropy_J_per_K_mol_atoms": {"50 K": 2.2, "100 K": 6.9, "200 K": 15.6, "298 K": 22.6, "600 K": 37.4, "1000 K": 49.5}, "isochoric_heat_capacity_J_per_K_mol_atoms": {"50 K": 4.1, "100 K": 9.5, "200 K": 15.7, "298 K": 19.0, "600 K": 22.9, "1000 K": 24.2}, "isochoric_specific_heat_at_298_K_J_per_g_K": 0.553, "mean_on_site_force_constant_N_per_m": {"Na": 55, "Ga": 393, "Ge": 611, "O": 279, "Br": 39}, "rms_displacement_along_one_axis_at_298_K_Å": {"Na": 0.133, "Ga": 0.092, "Ge": 0.088, "O": 0.117, "Br": 0.158}, "rms_displacement_along_one_axis_at_0_K_Å": {"Na": 0.068, "Ga": 0.04, "Ge": 0.038, "O": 0.062, "Br": 0.057}}, "structure": {"cell": {"a": 9.176}, "sites": [["Na", "8e", 0.1768, 0.1768, 0.1768], ["Ga", "6c", 0.25, 0.5, 0], ["Ge", "6d", 0.25, 0, 0.5], ["O", "24i", 0.0787, 0.3604, 0.6467], ["Br", "2a", 0, 0, 0]], "relaxed_in": "r²SCAN", "starting_structure": "a calculated one from the Materials Cloud three-dimensional crystals database, as copied in the data set Massive Atomic Diversity"}, "ground_state": {"method": "r²SCAN", "program": "dft", "energy_above_hull_meV_per_atom": 0, "magnetic_order": "none"}, "notes_on_the_results": {"notes": ["The optical frequencies at Γ are without the shift of the longitudinal modes, which takes none above the highest.", "The zone's boundary is listed only where a wave doubles the cell. The softest mode there has 43% of its kinetic energy on Br, 17% on O, 16% on Ge, 13% on Na and 11% on Ga. Br moves furthest."]}, "run_times": {"this_property": ["r²SCAN single point (46 atoms, 16 k-points): 26 s on 4 vCPUs (AMD EPYC).", "r²SCAN single point, 56 runs: from 13 s (46 atoms, 16 k-points) to 38 s (92 atoms, 8 k-points) on 16 vCPUs (AMD EPYC), summing to 25 min.", "r²SCAN DFPT permittivity and Born charges with their ground state (46 atoms, 3×3×3 k-mesh, further k-points of its own for the field's response): 32 s on 16 vCPUs (AMD EPYC).", "phonopy, phonon spectrum and thermal properties from given force constants (46 atoms): 4 s on 4 vCPUs (AMD EPYC).", "phonopy, phonon density of states from given force constants (46 atoms): 3 s on 4 vCPUs (AMD EPYC).", "phonopy, phonon dispersion from given force constants (46 atoms): 2 s on 4 vCPUs (AMD EPYC).", "Together these used 6.9 vCPU-hours."]}}